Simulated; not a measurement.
{"material": "amorphous SiO₂/largely crystalline HfO₂ with an oxide layer of Al", "family": "dipole layers between amorphous silica and largely crystalline hafnia", "design": {"dopant": "Al", "codopant": null, "share": 50}, "added_cations_1e14_per_cm2": {"Al": 7.26}, "method": "Learned potentials made this structure. NEP89 quenched the two films, and PET-MAD relaxed them, and then, with every mass set to 25 u, melted the middle of the stack at 5000 K, held it at 3200 K for 4.5 ps, cooled it to 1400 K in 9 ps and then to 100 K, and relaxed it. r²SCAN at 500 eV (PAW, Γ point, dipole correction) then relaxed it for up to 12 steps, towards 0.12 eV/Å. Atoms tagged 0 stayed where the potentials put them, and those tagged 2 moved as one body. The undoped stacks' and crystalline oxides' values were calculated beforehand in the DFT code, with the same PAW files. A threshold shift is the vacuum step of a blank, which is the same stack with a layer of HfO₂, less this stack's.", "check_against_measurements": "This method missed its check: for six elements, differences between mean shifts were 0.32 V off, where 0.25 was allowed and predicting no change gives 0.44. That supports a large change's direction, and not its size. The other quantities are unchecked. Measured with Al alone, in other stacks: +40 mV for each 10¹⁴/cm² (Suarez-Segovia et al., IEEE Electron Device Letters), and +0.12 V for 0.56 nm of its oxide (Zheng et al., IEEE Transactions on Electron Devices, 2022).", "limits": "There is no silicon channel, gate metal or fixed charge, and the layer was put at the interface by hand. The potentials have no explicit long-range electrostatics. PET-MAD's energies favour large dipoles more than r²SCAN's do, so it probably exaggerates differences between layers. The slab's free faces can set its gap. The melt's height is fixed by an assumed volume for each oxide, which the added thickness mostly repeats.", "note": "This is one small glass. Its step scatters from glass to glass by 0.6 to 1.2 V, depending on the layer, so only the mean of many is a prediction. A state's shares are as the DFT code divides it among the atoms, and another division would give other shares.", "zero_of_the_shifts": "The blank only adds HfO₂ to HfO₂, which should shift nothing, yet its vacuum step lies 0.26 ± 0.05 V from that of the stack with no layer, for an unknown cause. So the zero of these shifts is unsure by about that much, and those from the blank were mostly more negative than the measured ones.", "threshold_shift_of_all_cells_V": {"mean": 0.183, "standard_error": 0.08, "cells": 128, "mean_from_the_stack_with_no_layer": 0.448}, "r2SCAN": {"vacuum_step_hafnia_less_silica_eV": -0.086, "slab_gap_eV": 4.302, "highest_filled_state_shares": {"Si": 0.0, "O": 0.93, "Hf": 0.02, "Al": 0.05}, "lowest_empty_state_shares": {"Si": 0.01, "O": 0.41, "Hf": 0.57, "Al": 0.02}, "threshold_shift_V": -0.31, "largest_force_left_eV_per_angstrom": 0.113, "dopants": {"Al": {"effective_coordination_number": 4.02, "oxygen_bond_angstrom": 1.786, "share_of_its_oxygens_on_Si": 0.48, "share_of_its_oxygens_on_Hf": 0.52}}, "Si_O_Si_bridges": 41, "oxygens_on_one_Si": 14, "O_O_bonds": 0}, "structure_from_the_learned_potentials": {"cell_angstrom": [10.5, 10.5, 29.0], "elements": "Si O O Si Si Si Si O O Si Si O Si O O O O O O Si O O Si O O O O Si O Si O Si O O O O O O Si O O O Si O Si O Si Si O Si O Si Si O O Si O O O O O O O Si O Si O O O O O O O O O O Hf O O O O O O Hf Hf O Hf Hf Hf Hf O Hf O O Hf Hf Hf O O O O O O Hf Hf O O O O O O O Hf O O Hf O O O O O Hf O Hf O O O O O O O Hf O Hf O Hf Hf O O O Hf O Hf Hf Al Al O Al O Al O Al O O Al O O O O O Al O O Al", "tags": "11100111110010101000110110011010100010101011100001110010100110110111010111121121121111111211121121112122112111212211122121112212122112112111221111111111111111111111", "positions_angstrom": [[1.182, 2.528, 13.516], [5.104, 4.752, 10.383], [4.66, 7.734, 18.041], [3.596, 3.694, 6.396], [5.059, 10.08, 8.216], [0.508, 5.203, 12.605], [1.901, 7.366, 11.161], [0.764, 8.409, 10.67], [0.517, 9.951, 14.746], [4.093, 1.421, 12.821], [6.963, 6.134, 7.984], [6.933, 4.547, 8.274], [9.916, 9.309, 10.713], [4.485, 0.013, 5.006], [8.282, 3.96, 10.364], [4.47, 0.942, 7.52], [9.715, 9.958, 12.186], [0.477, 1.61, 7.663], [4.698, 9.013, 7.068], [1.615, 8.083, 6.855], [6.064, 9.388, 14.848], [10.268, 5.875, 9.105], [4.222, 6.594, 6.349], [0.851, 7.097, 15.086], [0.608, 4.462, 11.167], [10.227, 4.294, 7.005], [6.672, 10.283, 8.383], [4.41, 9.24, 11.133], [4.476, 2.736, 11.971], [5.058, 1.201, 6.003], [4.528, 5.183, 13.036], [3.952, 9.093, 5.605], [10.036, 10.413, 9.517], [4.401, 7.62, 5.068], [2.312, 8.982, 5.646], [0.42, 6.954, 6.783], [6.967, 5.689, 14.643], [8.428, 6.353, 7.281], [5.434, 3.93, 8.953], [5.656, 6.439, 7.092], [9.75, 5.29, 19.252], [4.059, 3.789, 7.944], [6.536, 0.439, 14.629], [10.461, 1.996, 12.645], [7.64, 2.544, 9.89], [4.502, 2.638, 5.552], [7.608, 0.792, 7.484], [0.862, 3.185, 7.48], [8.03, 2.126, 8.355], [7.136, 7.735, 10.704], [2.604, 1.745, 13.415], [1.023, 5.077, 9.768], [9.959, 5.845, 7.522], [2.048, 3.235, 6.38], [7.274, 6.591, 11.88], [10.395, 0.1, 7.917], [6.731, 7.063, 9.308], [1.39, 3.783, 8.907], [3.802, 5.15, 5.748], [4.376, 9.615, 9.574], [7.97, 1.474, 11.044], [8.996, 0.065, 7.055], [9.423, 5.31, 12.847], [5.168, 4.191, 11.94], [0.916, 9.347, 7.656], [9.841, 3.29, 15.762], [5.991, 2.562, 9.625], [3.31, 8.109, 11.458], [6.688, 1.162, 6.168], [2.157, 6.225, 10.019], [2.917, 7.122, 7.264], [5.937, 8.634, 11.468], [2.282, 8.491, 16.97], [3.604, 5.412, 19.256], [1.152, 8.526, 19.443], [6.714, 0.302, 23.994], [6.719, 7.46, 13.898], [9.987, 7.807, 17.329], [8.644, 6.079, 22.354], [10.132, 4.74, 16.334], [1.304, 4.143, 13.536], [9.908, 4.038, 21.613], [7.125, 9.586, 17.748], [8.214, 0.986, 17.706], [8.274, 8.056, 18.397], [4.36, 10.429, 17.501], [2.708, 7.423, 18.751], [5.619, 2.751, 17.071], [0.13, 2.39, 20.491], [5.241, 5.879, 22.864], [6.342, 4.082, 19.572], [5.59, 2.361, 20.949], [4.948, 4.732, 17.258], [3.554, 9.47, 22.822], [5.628, 9.952, 19.14], [10.288, 5.946, 21.052], [7.58, 7.657, 21.648], [3.947, 2.519, 19.766], [6.615, 8.286, 19.875], [3.187, 9.195, 14.655], [6.626, 4.88, 23.838], [9.799, 2.124, 16.914], [0.346, 7.58, 22.118], [5.474, 9.921, 22.804], [5.586, 6.109, 19.172], [9.124, 7.67, 20.214], [7.388, 2.745, 21.904], [6.171, 6.158, 21.097], [6.304, 1.395, 18.771], [3.601, 7.666, 20.549], [1.966, 2.542, 21.739], [1.583, 6.017, 17.806], [2.718, 0.614, 21.566], [6.039, 7.949, 22.974], [7.575, 3.246, 17.195], [2.817, 4.365, 17.633], [8.681, 3.2, 14.659], [6.359, 0.334, 21.187], [4.6, 4.166, 21.841], [8.957, 2.354, 19.332], [3.487, 6.61, 23.366], [2.861, 4.069, 20.831], [5.312, 1.169, 13.865], [4.353, 8.867, 16.135], [8.522, 9.336, 22.265], [9.866, 0.87, 21.709], [1.359, 0.848, 19.898], [8.878, 2.466, 23.943], [9.474, 9.954, 18.872], [1.814, 5.705, 21.331], [4.434, 1.356, 22.39], [8.183, 4.207, 18.791], [7.372, 6.219, 18.201], [8.156, 0.994, 22.824], [0.672, 2.339, 15.105], [10.222, 9.387, 20.993], [8.28, 4.121, 23.039], [1.615, 3.388, 19.133], [3.789, 10.427, 19.949], [8.427, 8.167, 14.288], [2.437, 7.737, 22.122], [1.432, 9.669, 21.87], [2.839, 1.104, 18.469], [4.595, 5.218, 15.076], [1.64, 8.604, 15.153], [8.123, 4.958, 11.753], [4.062, 0.079, 11.93], [0.478, 9.249, 17.973], [7.995, 0.452, 13.796], [0.248, 0.78, 16.003], [1.264, 0.28, 17.342], [9.252, 9.658, 14.475], [2.818, 4.866, 15.723], [9.144, 10.404, 16.159], [0.351, 6.353, 16.542], [5.694, 3.455, 15.128], [5.027, 7.16, 15.207], [3.513, 2.463, 17.116], [1.327, 6.609, 12.476], [8.542, 8.457, 10.468], [7.192, 3.994, 14.333], [6.69, 1.162, 16.082], [6.772, 3.995, 12.539], [9.021, 1.073, 12.332]]}, "structure_after_r2SCAN": {"cell_angstrom": [10.5, 10.5, 29.0], "elements": "Si O O Si Si Si Si O O Si Si O Si O O O O O O Si O O Si O O O O Si O Si O Si O O O O O O Si O O O Si O Si O Si Si O Si O Si Si O O Si O O O O O O O Si O Si O O O O O O O O O O Hf O O O O O O Hf Hf O Hf Hf Hf Hf O Hf O O Hf Hf Hf O O O O O O Hf Hf O O O O O O O Hf O O Hf O O O O O Hf O Hf O O O O O O O Hf O Hf O Hf Hf O O O Hf O Hf Hf Al Al O Al O Al O Al O O Al O O O O O Al O O Al", "tags": "11100111110010101000110110011010100010101011100001110010100110110111010111121121121111111211121121112122112111212211122121112212122112112111221111111111111111111111", "positions_angstrom": [[1.072, 2.48, 13.483], [5.074, 4.749, 10.358], [4.447, 7.671, 17.97], [3.596, 3.694, 6.396], [5.059, 10.08, 8.216], [0.461, 5.195, 12.603], [1.883, 7.35, 11.163], [0.739, 8.4, 10.697], [0.343, 9.881, 14.682], [3.992, 1.421, 12.768], [6.963, 6.134, 7.984], [6.933, 4.547, 8.274], [9.878, 9.278, 10.708], [4.485, 0.013, 5.006], [8.242, 3.93, 10.384], [4.47, 0.942, 7.52], [9.617, 9.924, 12.167], [0.477, 1.61, 7.663], [4.698, 9.013, 7.068], [1.615, 8.083, 6.855], [5.891, 9.342, 14.768], [10.255, 5.865, 9.104], [4.222, 6.594, 6.349], [0.639, 7.028, 15.009], [0.595, 4.457, 11.164], [10.227, 4.294, 7.005], [6.672, 10.283, 8.383], [4.376, 9.234, 11.115], [4.359, 2.748, 11.928], [5.058, 1.201, 6.003], [4.452, 5.197, 12.993], [3.952, 9.093, 5.605], [10.015, 10.382, 9.509], [4.401, 7.62, 5.068], [2.312, 8.982, 5.646], [0.42, 6.954, 6.783], [6.838, 5.636, 14.632], [8.428, 6.353, 7.281], [5.428, 3.932, 8.942], [5.656, 6.439, 7.092], [9.524, 5.23, 19.171], [4.059, 3.789, 7.944], [6.396, 0.384, 14.578], [10.372, 1.949, 12.586], [7.604, 2.525, 9.886], [4.502, 2.638, 5.552], [7.608, 0.792, 7.484], [0.862, 3.185, 7.48], [8.03, 2.126, 8.355], [7.101, 7.709, 10.704], [2.51, 1.715, 13.391], [1.01, 5.072, 9.77], [9.959, 5.845, 7.522], [2.048, 3.235, 6.38], [7.185, 6.544, 11.856], [10.395, 0.1, 7.917], [6.7, 7.065, 9.294], [1.39, 3.783, 8.907], [3.802, 5.15, 5.748], [4.365, 9.592, 9.554], [7.888, 1.429, 11.021], [8.996, 0.065, 7.055], [9.377, 5.323, 12.811], [5.09, 4.188, 11.912], [0.916, 9.347, 7.656], [9.672, 3.205, 15.692], [5.963, 2.551, 9.593], [3.296, 8.088, 11.442], [6.688, 1.162, 6.168], [2.136, 6.225, 10.009], [2.917, 7.122, 7.264], [5.904, 8.626, 11.46], [2.076, 8.42, 16.892], [3.392, 5.319, 19.179], [0.952, 8.43, 19.369], [6.504, 0.217, 23.91], [6.541, 7.388, 13.851], [9.783, 7.714, 17.261], [8.434, 5.993, 22.27], [9.987, 4.647, 16.264], [1.198, 4.091, 13.53], [9.698, 3.953, 21.529], [6.935, 9.496, 17.687], [8.027, 0.881, 17.654], [8.066, 7.946, 18.326], [4.179, 10.363, 17.414], [2.502, 7.34, 18.676], [5.451, 2.694, 17.026], [-0.072, 2.303, 20.42], [5.032, 5.793, 22.78], [6.102, 3.981, 19.462], [5.376, 2.287, 20.866], [4.746, 4.673, 17.191], [3.344, 9.385, 22.738], [5.427, 9.86, 19.064], [10.077, 5.864, 20.976], [7.37, 7.571, 21.564], [3.719, 2.405, 19.709], [6.402, 8.187, 19.796], [2.999, 9.084, 14.57], [6.416, 4.795, 23.754], [9.597, 2.03, 16.828], [0.136, 7.494, 22.034], [5.264, 9.836, 22.72], [5.364, 6.032, 19.105], [8.913, 7.583, 20.142], [7.178, 2.66, 21.82], [5.989, 6.047, 21.016], [6.119, 1.315, 18.697], [3.415, 7.551, 20.477], [1.756, 2.456, 21.655], [1.398, 5.947, 17.71], [2.508, 0.528, 21.482], [5.83, 7.864, 22.89], [7.396, 3.224, 17.1], [2.608, 4.278, 17.556], [8.533, 3.137, 14.566], [6.149, 0.249, 21.103], [4.39, 4.08, 21.757], [8.756, 2.271, 19.246], [3.278, 6.525, 23.282], [2.646, 3.986, 20.757], [5.211, 1.152, 13.798], [4.161, 8.798, 16.059], [8.313, 9.251, 22.181], [9.657, 0.785, 21.625], [1.168, 0.775, 19.818], [8.669, 2.38, 23.859], [9.281, 9.858, 18.81], [1.605, 5.619, 21.248], [4.224, 1.271, 22.306], [7.972, 4.124, 18.733], [7.148, 6.133, 18.134], [7.946, 0.909, 22.741], [0.516, 2.258, 15.054], [10.013, 9.301, 20.928], [8.07, 4.036, 22.955], [1.395, 3.323, 19.053], [3.578, 10.318, 19.857], [8.244, 8.098, 14.204], [2.228, 7.652, 22.038], [1.223, 9.583, 21.786], [2.651, 1.0, 18.382], [4.433, 5.161, 15.05], [1.447, 8.521, 15.079], [8.055, 4.925, 11.772], [3.974, 0.081, 11.872], [0.272, 9.156, 17.902], [7.862, 0.391, 13.759], [0.056, 0.694, 15.938], [1.06, 0.187, 17.277], [9.085, 9.57, 14.425], [2.651, 4.784, 15.646], [8.968, 10.293, 16.11], [0.155, 6.28, 16.465], [5.521, 3.4, 15.075], [4.869, 7.104, 15.175], [3.345, 2.388, 17.069], [1.326, 6.577, 12.474], [8.525, 8.392, 10.458], [7.032, 3.94, 14.328], [6.533, 1.1, 16.032], [6.674, 3.968, 12.518], [8.919, 1.032, 12.321]]}, "run_times": ["melt and quench of 2 cells with the learned potential PET-MAD, 64 runs (164 atoms): 2,243 to 5,578 s each on 4 vCPUs (AMD EPYC, Intel Xeon).", "r²SCAN relaxation, 128 runs (164 atoms): 92 to 671 s each on 16 vCPUs (AMD EPYC, Intel Xeon).", "HSE06 single point, 4 runs (164 atoms): 344 to 856 s each on 16 vCPUs (AMD EPYC, Intel Xeon)."]}